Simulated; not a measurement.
{"formula": "BaPd2Au", "space_group": "R-3m", "property": "Bader charges", "method": {"name": "r²SCAN, with Bader's analysis of the density", "program": "our DFT code", "known_error": "In our tests on over 100 crystals, our DFT code's and VASP's mean charges of an element differed by 0.01 e in the median, and by about 0.3 e at most, in perchlorates, where our DFT code's match a calculation with all the electrons."}, "notes": ["A Bader charge is not an oxidation state: in a salt it's usually smaller, and in an alloy it also counts how the atoms share the space.", "Our own script averages the atoms' charges, and gives any maximum of the density on a bond between two like atoms of a non-metal or metalloid to those atoms.", "Electrons between the atoms, as in an electride, count as an atom's unless the density has a maximum there.", "The values leave out spin–orbit coupling."], "values": {"mean_charges_e": {"Ba": 1.34, "Pd": -0.4, "Au": -0.55}, "mean_basin_volumes_Å3": {"Ba": 28.0, "Pd": 22.1, "Au": 26.6}}, "structure": {"cell": {"a": 4.668, "c": 15.715}, "sites": [["Ba", "3a", 0, 0, 0], ["Pd", "6c", 0, 0, 0.189], ["Au", "3b", 0, 0, 0.5]], "relaxed_in": "r²SCAN", "starting_structure": "a calculated one from the Alexandria database"}, "ground_state": {"method": "r²SCAN", "program": "our DFT code", "energy_above_hull_meV_per_atom": 59, "magnetic_order": "none"}, "notes_on_the_results": {"notes": ["The remaining notes are on the crystal's structure and ground state.", "The crystal lies 59 meV per atom above another structure of this formula, one built by analogy with a form of SrPd₂Au, in space group R-3m too but with its atoms arranged differently."]}, "run_times": {"this_property": ["Our DFT code, r²SCAN single point with Bader charges (4 atoms, 2,560 k-points): 46 s on 4 vCPUs (Intel Xeon)."]}}